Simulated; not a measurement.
{"material": "amorphous SiO₂/largely crystalline HfO₂ with an oxide layer of 75% Sr and 25% In", "family": "dipole layers between amorphous silica and largely crystalline hafnia", "design": {"dopant": "Sr", "codopant": "In", "share": 25}, "added_cations_1e14_per_cm2": {"In": 1.81, "Sr": 5.44}, "method": "Learned potentials made this structure. NEP89 quenched the two films, and PET-MAD relaxed them, and then, with every mass set to 25 u, melted the middle of the stack at 5000 K, held it at 3200 K for 4.5 ps, cooled it to 1400 K in 9 ps and then to 100 K, and relaxed it. r²SCAN at 500 eV (PAW, Γ point, dipole correction) then relaxed it for up to 12 steps, towards 0.12 eV/Å. Atoms tagged 0 stayed where the potentials put them, and those tagged 2 moved as one body. The undoped stacks' and crystalline oxides' values were calculated beforehand in the DFT code, with the same PAW files. A threshold shift is the vacuum step of a blank, which is the same stack with a layer of HfO₂, less this stack's.", "check_against_measurements": "This method missed its check: for six elements, differences between mean shifts were 0.32 V off, where 0.25 was allowed and predicting no change gives 0.44. That supports a large change's direction, and not its size. The other quantities are unchecked. No measured shift was compared for In. Measured with Sr alone, in other stacks: the most negative of five caps of unknown dose (Kirsch et al., Applied Physics Letters, 2008), whose shifts were 0.25 to 0.6 V in size (Sivasubramani et al., VLSI Symposium 2007).", "limits": "There is no silicon channel, gate metal or fixed charge, and the layer was put at the interface by hand. The potentials have no explicit long-range electrostatics. PET-MAD's energies favour large dipoles more than r²SCAN's do, so it probably exaggerates differences between layers. The slab's free faces can set its gap. The melt's height is fixed by an assumed volume for each oxide, which the added thickness mostly repeats.", "note": "This is one small glass. Its step scatters from glass to glass by 0.6 to 1.2 V, depending on the layer, so only the mean of many is a prediction. A state's shares are as the DFT code divides it among the atoms, and another division would give other shares.", "zero_of_the_shifts": "The blank only adds HfO₂ to HfO₂, which should shift nothing, yet its vacuum step lies 0.26 ± 0.05 V from that of the stack with no layer, for an unknown cause. So the zero of these shifts is unsure by about that much, and those from the blank were mostly more negative than the measured ones.", "threshold_shift_of_all_cells_V": {"mean": -1.067, "standard_error": 0.08, "cells": 127, "mean_from_the_stack_with_no_layer": -0.805}, "r2SCAN": {"vacuum_step_hafnia_less_silica_eV": -0.917, "slab_gap_eV": 3.959, "highest_filled_state_shares": {"O": 0.95, "Si": 0.04, "Hf": 0.0, "Sr": 0.01, "In": 0.01}, "lowest_empty_state_shares": {"O": 0.62, "Si": 0.08, "Hf": 0.16, "Sr": 0.09, "In": 0.05}, "threshold_shift_V": -0.544, "largest_force_left_eV_per_angstrom": 0.1, "dopants": {"In": {"effective_coordination_number": 4.58, "oxygen_bond_angstrom": 2.102, "share_of_its_oxygens_on_Si": 0.4, "share_of_its_oxygens_on_Hf": 0.6}, "Sr": {"effective_coordination_number": 4.98, "oxygen_bond_angstrom": 2.498, "share_of_its_oxygens_on_Si": 0.53, "share_of_its_oxygens_on_Hf": 0.6}}, "Si_O_Si_bridges": 41, "oxygens_on_one_Si": 14, "O_O_bonds": 0}, "structure_from_the_learned_potentials": {"cell_angstrom": [10.5, 10.5, 29.0], "elements": "O Si O O O O O O O O O O O Si Si Si O O Si Si O O O O Si Si O Si Si O Si O Si O O O O Si O Si Si O O O Si O O O O O Si O O O O O O O Si O Si O Si O O Si Si Si Si O O O Hf O O Hf Hf O O O O O O O O O O O O Hf O O O Hf O Hf O O O O O O Hf O Hf O O Hf Hf Hf O O Hf O O O Hf Hf O O O O Hf O Hf Hf O Hf O Hf O Hf O O Hf Hf O O O Hf O O O Hf Sr In Sr O Sr O O Sr O O O O Sr In O Sr O", "tags": "01100111000100001100110111110001100100111000001010010110000111100011001111121122222111212221111211212221112211212222112211212122112221122211121211111111111111111", "positions_angstrom": [[9.02, 7.674, 6.047], [9.54, 7.901, 14.224], [5.606, 6.169, 10.365], [6.569, 7.898, 8.657], [5.704, 0.952, 7.698], [4.508, 10.37, 11.169], [6.496, 0.498, 14.745], [2.642, 1.762, 9.486], [7.184, 9.766, 6.109], [5.627, 4.313, 5.481], [6.888, 3.154, 7.366], [2.314, 3.12, 11.842], [9.786, 10.264, 6.006], [10.114, 6.482, 6.385], [3.222, 9.884, 6.327], [6.782, 3.162, 5.737], [5.583, 8.566, 14.817], [9.184, 6.519, 13.589], [4.653, 4.762, 6.746], [9.652, 3.538, 6.021], [5.039, 6.768, 12.975], [2.538, 9.512, 12.772], [3.261, 10.345, 7.879], [4.797, 3.69, 12.831], [5.25, 6.973, 14.591], [4.491, 6.598, 11.464], [2.036, 9.76, 10.165], [1.17, 9.905, 13.631], [9.175, 4.836, 8.643], [6.327, 1.685, 5.247], [5.993, 0.391, 6.175], [8.255, 8.92, 14.552], [6.109, 10.37, 11.386], [0.166, 2.249, 5.88], [3.303, 5.57, 6.322], [1.509, 9.779, 15.223], [5.41, 5.811, 7.712], [2.508, 6.942, 6.739], [5.854, 2.784, 9.746], [3.266, 4.181, 12.593], [7.772, 8.77, 9.402], [2.224, 7.022, 8.332], [3.272, 8.268, 6.247], [9.987, 6.098, 7.977], [8.67, 9.215, 6.537], [1.891, 0.118, 5.706], [8.694, 7.976, 10.39], [4.352, 3.371, 7.583], [7.529, 3.957, 11.69], [10.084, 5.055, 5.575], [0.534, 0.724, 6.409], [9.879, 4.48, 10.085], [1.067, 7.062, 6.028], [6.389, 1.457, 11.923], [6.438, 6.01, 15.13], [8.748, 9.251, 8.159], [8.274, 3.358, 5.166], [9.363, 3.619, 7.605], [5.638, 2.512, 8.172], [3.367, 5.414, 11.461], [6.8, 9.5, 14.208], [3.676, 7.921, 11.013], [9.146, 3.542, 11.26], [4.597, 10.316, 5.607], [0.81, 0.624, 8.039], [6.348, 6.304, 8.912], [6.967, 2.612, 10.901], [3.193, 9.438, 11.31], [2.168, 0.381, 8.929], [7.698, 5.417, 8.907], [0.459, 3.133, 15.581], [0.087, 8.733, 13.254], [0.254, 9.306, 16.814], [2.181, 1.199, 17.704], [4.995, 1.171, 17.752], [1.968, 0.822, 23.402], [3.648, 2.603, 18.229], [10.274, 7.716, 15.701], [3.718, 7.221, 23.833], [3.717, 10.028, 23.774], [7.216, 10.03, 23.782], [7.219, 1.971, 23.832], [3.718, 4.778, 23.779], [5.063, 9.123, 17.966], [7.211, 3.477, 20.257], [0.018, 8.713, 20.28], [8.958, 4.825, 21.826], [3.619, 1.076, 19.869], [8.967, 7.546, 22.018], [8.967, 0.824, 23.404], [5.466, 10.073, 21.82], [5.151, 6.097, 18.213], [2.316, 6.284, 18.431], [5.352, 2.165, 14.009], [7.51, 8.675, 20.235], [1.968, 6.073, 23.406], [3.74, 3.961, 19.95], [10.299, 5.852, 19.374], [8.957, 10.074, 21.82], [5.774, 3.637, 18.093], [7.216, 4.781, 23.787], [5.467, 4.825, 21.825], [5.469, 0.823, 23.406], [7.648, 5.855, 19.394], [5.771, 4.848, 19.66], [7.244, 0.643, 19.263], [3.718, 1.969, 23.832], [0.219, 3.409, 22.306], [1.702, 4.913, 19.673], [1.993, 10.391, 19.604], [1.966, 4.82, 21.824], [0.225, 3.519, 20.294], [3.72, 8.659, 22.303], [1.969, 2.294, 22.014], [5.468, 7.546, 22.021], [1.965, 10.069, 21.819], [5.304, 10.425, 19.418], [8.999, 7.394, 19.625], [0.216, 10.028, 23.772], [0.219, 7.221, 23.832], [3.682, 1.553, 14.514], [0.169, 0.794, 19.438], [0.218, 8.658, 22.302], [3.656, 3.807, 16.566], [7.218, 3.414, 22.309], [8.957, 10.287, 19.713], [7.219, 7.222, 23.834], [3.719, 3.41, 22.306], [1.659, 3.65, 18.173], [8.979, 4.216, 19.596], [0.22, 1.97, 23.831], [8.967, 6.075, 23.409], [5.47, 2.296, 22.02], [9.183, 8.797, 18.187], [0.373, 2.218, 17.314], [5.469, 6.074, 23.41], [8.968, 2.298, 22.018], [0.217, 4.779, 23.777], [9.823, 0.562, 16.779], [5.274, 4.87, 16.497], [1.885, 9.102, 17.998], [1.968, 7.543, 22.016], [2.43, 4.549, 13.917], [7.218, 8.663, 22.306], [1.789, 5.365, 16.056], [1.194, 2.708, 13.649], [7.276, 1.707, 17.032], [6.565, 9.437, 12.594], [0.483, 7.736, 9.906], [4.044, 6.507, 15.58], [9.927, 3.485, 12.611], [2.323, 3.945, 9.574], [6.966, 10.07, 10.066], [9.15, 3.178, 17.924], [0.622, 0.826, 13.217], [6.263, 3.317, 15.371], [3.791, 10.22, 16.085], [3.737, 7.678, 18.464], [8.505, 2.25, 10.416], [8.189, 4.611, 14.156], [3.635, 8.952, 20.175]]}, "structure_after_r2SCAN": {"cell_angstrom": [10.5, 10.5, 29.0], "elements": "O Si O O O O O O O O O O O Si Si Si O O Si Si O O O O Si Si O Si Si O Si O Si O O O O Si O Si Si O O O Si O O O O O Si O O O O O O O Si O Si O Si O O Si Si Si Si O O O Hf O O Hf Hf O O O O O O O O O O O O Hf O O O Hf O Hf O O O O O O Hf O Hf O O Hf Hf Hf O O Hf O O O Hf Hf O O O O Hf O Hf Hf O Hf O Hf O Hf O O Hf Hf O O O Hf O O O Hf Sr In Sr O Sr O O Sr O O O O Sr In O Sr O", "tags": "01100111000100001100110111110001100100111000001010010110000111100011001111121122222111212221111211212221112211212222112211212122112221122211121211111111111111111", "positions_angstrom": [[9.02, 7.674, 6.047], [9.608, 7.759, 13.974], [5.633, 6.121, 10.358], [6.569, 7.898, 8.657], [5.704, 0.952, 7.698], [4.539, 10.34, 11.031], [6.581, 0.399, 14.584], [2.667, 1.768, 9.438], [7.184, 9.766, 6.109], [5.627, 4.313, 5.481], [6.888, 3.154, 7.366], [2.335, 3.053, 11.726], [9.786, 10.264, 6.006], [10.114, 6.482, 6.385], [3.222, 9.884, 6.327], [6.782, 3.162, 5.737], [5.716, 8.453, 14.74], [9.219, 6.392, 13.323], [4.653, 4.762, 6.746], [9.652, 3.538, 6.021], [5.002, 6.718, 12.918], [2.652, 9.444, 12.704], [3.261, 10.345, 7.879], [4.829, 3.592, 12.682], [5.319, 6.878, 14.511], [4.482, 6.545, 11.408], [2.044, 9.745, 10.142], [1.22, 9.782, 13.464], [9.175, 4.836, 8.643], [6.327, 1.685, 5.247], [5.993, 0.391, 6.175], [8.362, 8.829, 14.298], [6.129, 10.336, 11.291], [0.166, 2.249, 5.88], [3.303, 5.57, 6.322], [1.517, 9.647, 15.053], [5.41, 5.811, 7.712], [2.508, 6.942, 6.739], [5.853, 2.784, 9.744], [3.301, 4.097, 12.479], [7.794, 8.749, 9.385], [2.224, 7.022, 8.332], [3.272, 8.268, 6.247], [9.987, 6.098, 7.977], [8.67, 9.215, 6.537], [1.891, 0.118, 5.706], [8.701, 7.948, 10.377], [4.352, 3.371, 7.583], [7.562, 3.902, 11.705], [10.084, 5.055, 5.575], [0.534, 0.724, 6.409], [9.885, 4.467, 10.075], [1.067, 7.062, 6.028], [6.421, 1.401, 11.867], [6.497, 5.876, 14.986], [8.748, 9.251, 8.159], [8.274, 3.358, 5.166], [9.363, 3.619, 7.605], [5.638, 2.512, 8.172], [3.363, 5.359, 11.374], [6.877, 9.396, 14.057], [3.7, 7.87, 10.911], [9.161, 3.497, 11.224], [4.597, 10.316, 5.607], [0.81, 0.624, 8.039], [6.348, 6.304, 8.912], [6.982, 2.595, 10.876], [3.247, 9.389, 11.216], [2.168, 0.381, 8.929], [7.698, 5.417, 8.907], [0.477, 2.997, 15.415], [0.202, 8.567, 13.016], [0.263, 9.133, 16.621], [2.23, 1.036, 17.487], [5.04, 1.014, 17.551], [2.015, 0.654, 23.187], [3.69, 2.432, 18.034], [10.315, 7.553, 15.461], [3.764, 7.053, 23.619], [3.764, 9.86, 23.56], [7.263, 9.862, 23.568], [7.266, 1.803, 23.618], [3.765, 4.611, 23.565], [5.117, 8.967, 17.755], [7.27, 3.307, 20.046], [0.062, 8.564, 20.061], [9.004, 4.657, 21.611], [3.654, 0.9, 19.664], [9.013, 7.378, 21.804], [9.014, 0.656, 23.19], [5.513, 9.905, 21.606], [5.212, 5.943, 18.063], [2.37, 6.118, 18.251], [5.416, 2.076, 13.867], [7.556, 8.509, 20.022], [2.015, 5.905, 23.192], [3.781, 3.786, 19.749], [10.353, 5.693, 19.173], [9.003, 9.906, 21.606], [5.832, 3.479, 17.902], [7.262, 4.613, 23.573], [5.513, 4.657, 21.611], [5.516, 0.656, 23.191], [7.692, 5.691, 19.195], [5.826, 4.673, 19.476], [7.289, 0.475, 19.07], [3.764, 1.801, 23.618], [0.265, 3.242, 22.092], [1.752, 4.741, 19.477], [2.031, 10.209, 19.399], [2.012, 4.653, 21.609], [0.269, 3.347, 20.075], [3.766, 8.491, 22.089], [2.015, 2.126, 21.8], [5.515, 7.378, 21.806], [2.012, 9.902, 21.604], [5.349, 10.255, 19.214], [9.035, 7.222, 19.419], [0.262, 9.86, 23.557], [0.265, 7.053, 23.618], [3.745, 1.436, 14.342], [0.213, 0.634, 19.211], [0.265, 8.49, 22.088], [3.719, 3.668, 16.379], [7.264, 3.246, 22.095], [9.004, 10.116, 19.506], [7.266, 7.054, 23.62], [3.765, 3.242, 22.091], [1.709, 3.489, 17.968], [9.028, 4.061, 19.394], [0.266, 1.802, 23.617], [9.013, 5.907, 23.195], [5.517, 2.128, 21.806], [9.216, 8.617, 17.97], [0.412, 2.052, 17.145], [5.516, 5.906, 23.196], [9.015, 2.13, 21.804], [0.263, 4.611, 23.563], [9.855, 0.403, 16.588], [5.331, 4.724, 16.345], [1.909, 8.931, 17.776], [2.014, 7.376, 21.802], [2.48, 4.445, 13.809], [7.264, 8.495, 22.092], [1.838, 5.22, 15.93], [1.259, 2.563, 13.509], [7.327, 1.556, 16.863], [6.531, 9.341, 12.464], [0.499, 7.679, 10.041], [4.114, 6.444, 15.516], [9.976, 3.369, 12.548], [2.298, 3.947, 9.494], [7.02, 10.081, 9.999], [9.194, 3.047, 17.706], [0.645, 0.692, 13.045], [6.347, 3.198, 15.217], [3.821, 10.075, 15.891], [3.794, 7.511, 18.223], [8.505, 2.239, 10.346], [8.399, 4.482, 14.213], [3.676, 8.776, 19.951]]}, "run_times": ["melt and quench of 2 cells with the learned potential PET-MAD, 64 runs (161 atoms): 3,834 to 8,552 s each on 4 vCPUs (AMD EPYC).", "r²SCAN relaxation, 128 runs (161 atoms): 103 to 1,333 s each on 16 vCPUs (AMD EPYC, Intel Xeon).", "HSE06 single point, 4 runs (161 atoms): 414 to 574 s each on 16 vCPUs (AMD EPYC)."]}